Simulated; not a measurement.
{"step": "Al(CH3)* + H* → Al* + CH4*", "face": "Ni(111)", "about": "Part of a network of reactions for the thermal atomic layer deposition of Ni on itself. The slab was cut from the crystal at rev-vdW-DF2's lattice (a = 3.497 Å), and is 6.1 Å thick, with its lowest 50% of atoms held. It's a magnet in rev-vdW-DF2, with up to 0.7 μB on an atom, and the learned potentials that proposed its structures take no spin. In rev-vdW-DF2's tests of this slab with Cl, CO and an adatom, a finer k-mesh than the energies' moved an energy of adsorption by up to 0.01 eV (0.8%), a wider cell (where the site was the same) by 0.007 eV (0.4%), and more held layers by 0.01 eV (0.6%), where the percentages are of those energies' mean size. r²SCAN+rVV10 makes the clean slab a stronger magnet than rev-vdW-DF2 does (0.81 μB an atom against 0.65), and can stand apart on it: counted from CH₄ and H₂, it puts a C atom 0.48 eV higher, against at most 0.13 on the pure metals without spin.", "method": "Plane-wave PAW DFT in our DFT code. rev-vdW-DF2 made the structures and vibrations, from starts that learned potentials proposed, and r²SCAN+rVV10, optB88-vdW and RPBE are single points on those structures. optB88-vdW is close kin to rev-vdW-DF2, so their agreement shows little, and RPBE has no dispersion, so it binds large fragments too weakly. A star marks what is adsorbed. Each fragment is alone in its cell on a clean face, where a film that grows is crowded and rough. Energies are electronic, with no zero-point energy unless they say so. The slab is Ni64, with its lowest 32 atoms held, in a cell of 0.85 nm² by 22.5 Å, with a dipole correction. Its k-mesh is 2×2 shifted for structures and 3×3 shifted for energies, which are extrapolated from a Gaussian smearing of 0.2 eV. Each energy had a search for lower electronic states. rev-vdW-DF2's also tested for a magnet, and the other methods have spin only where it found one. Wavenumbers are with the slab held still, so by the reduced mass the stretch of a bond to one of its atoms is too low, by up to about half where that atom is much the lighter. Reactants and products are each at their lowest found, and apart, from runs that aren't among those timed here. Atoms count as bonded within 1.22 times the sum of their covalent radii plus 0.1 Å, and hollows of different stacking aren't told apart.", "search": "The learned potential PET-MAD began 18 scans and 40 guesses with the bonds half made, and refined the lowest, which it also tried at 24 other places. Another learned potential climbed from 32 copies of the lowest tops. DFT tried 3 of the lowest paths, and a lower one may exist. Moves between sites and conformers are taken to be faster than the step. One calculator jumped between all these structures, which is the likely cause of any warning on its trajectory's energy.", "known_errors": ["Against 15 barriers of small molecules on Ru, Rh, Ir and NiAl, derived from measurements (three are those of functionals that match molecular beams, one of them RPBE), the mean absolute error was 0.41 eV (46% of the mean size) in rev-vdW-DF2, 0.50 (55%) in r²SCAN+rVV10, 0.35 (39%) in optB88-vdW and 0.16 (18%) in RPBE. On average rev-vdW-DF2 put the 7 from the gas 0.56 eV (77%) too low, the 5 splittings on the surface 0.29 eV (31%) too low and the 3 recombinations 0.28 eV (22%) too high. In rev-vdW-DF2, 29 differences between them of over 0.2 eV (0.87 on average) were 58% off, and 86% had the right sign. So rev-vdW-DF2 missed our pass mark (0.2 eV and 25%, with differences under 50% off and 85% right in sign). RPBE met it. Trends between faces are barely tested. No measured case had a halogen, a precursor or a large ligand, or was on Mo or a silicide.", "In all 26 whole reactions that were checked against tabulated enthalpies (of metal halides, carbonyls and RuO₄), all four methods put the way from the gaseous precursor to the film too far uphill, by a mean 1.6 to 1.9 eV a molecule (47% to 57% of the mean size). Their spread doesn't show this error, and how it's shared among the steps is unknown.", "A random 162 steps were searched again on PET-MAD alone, about three times as hard and from another seed. In rev-vdW-DF2 its top was over 0.1 eV lower (about 14% of a typical barrier) in 24, and that much higher in 11. Only 10 of the lower ones were converged saddles that lead to the products, and those were at most 0.5 eV lower.", "As a test of the program alone, VASP made r²SCAN+rVV10 single points on the same structures for 1099 steps of smaller fragments without spin. Its barriers differed from our DFT code's by a mean 0.004 eV (0.6% of their mean size), and by at most 0.03."], "outcome": "The top is a saddle that was converged on DFT's forces, with a negative curvature along its mode. DFT relaxations from its two sides gave the structures before and after it. Those could stop at 0.05 eV/Å, so either may be a shelf and no true minimum.", "top_above_the_reactants_eV": {"rev-vdW-DF2": 1.9, "r²SCAN+rVV10": 2.0, "optB88-vdW": 1.93, "RPBE": 2.0, "range": "0.10 eV, 5% of their mean size (0.10 eV without RPBE)"}, "reaction_energy_eV": {"rev-vdW-DF2": 0.73, "r²SCAN+rVV10": 0.85, "optB88-vdW": 0.66, "RPBE": 0.68, "range": "0.19 eV, 26% of their mean size (0.19 eV without RPBE)", "signs": "agree"}, "rates": {"about": "By transition-state theory, at kT/h over the highest in free energy of the top and the two sides, with no tunnelling, diffusion or count of equivalent paths. Where two fragments meet, a constant is per site, and is to be multiplied by both coverages. The adsorbate's atoms vibrate harmonically on a rigid slab, with imaginary modes and those under 50 cm⁻¹ raised to that, which understates the entropy of what is loosely bound.", "°C": [200, 300, 400], "forward": {"rev-vdW-DF2_zero_point_change_to_the_top_eV": -0.05, "rev-vdW-DF2_prefactor_over_the_top_at_300_°C_per_s": "3.0e+12", "log10_rate_constant_per_s": {"rev-vdW-DF2": [-7.2, -3.7, -1.3], "r²SCAN+rVV10": [-8.4, -4.7, -2.1], "optB88-vdW": [-7.6, -4.0, -1.5], "RPBE": [-8.3, -4.6, -2.0], "range": [1.2, 1.0, 0.8], "range_without_RPBE": [1.2, 1.0, 0.8]}}, "backward": {"rev-vdW-DF2_zero_point_change_to_the_top_eV": -0.15, "rev-vdW-DF2_prefactor_over_the_top_at_300_°C_per_s": "3.3e+10", "log10_rate_constant_per_s": {"rev-vdW-DF2": [-0.3, 1.5, 2.8], "r²SCAN+rVV10": [-0.2, 1.7, 3.0], "optB88-vdW": [-1.4, 0.6, 2.1], "RPBE": [-1.9, 0.2, 1.7], "range": [1.7, 1.5, 1.3], "range_without_RPBE": [1.2, 1.1, 0.9]}}}, "in_rev-vdW-DF2": {"apart": {"Al(CH3)*": "Al to 3 Ni", "H*": "H to 3 Ni", "Al*": "Al to 3 Ni", "CH4*": "no bond to the slab"}, "along_the_path": {"before": {"eV_against_the_top_on_the_structures_mesh": -1.92, "parting_Al1–C2_Å": 1.95, "forming_C2–H6_Å": 4.13, "bonded": "Al to 3 Ni; H to 3 Ni"}, "top": {"eV_against_the_top_on_the_structures_mesh": 0.0, "parting_Al1–C2_Å": 2.15, "forming_C2–H6_Å": 1.5, "bonded": "Al to 3 Ni; H to 1 Ni"}, "after": {"eV_against_the_top_on_the_structures_mesh": -1.16, "parting_Al1–C2_Å": 4.57, "forming_C2–H6_Å": 1.1, "bonded": "Al to 3 Ni"}}, "at_the_top": {"bonds_to_the_slab_Å": {"Al1–Ni(s)": [2.3, 2.3, 2.36], "H6–Ni(s)": [1.76]}, "own_bonds_Å": {"Al1–C2": 2.15, "C2–H3": 1.1, "C2–H4": 1.1, "C2–H5": 1.1, "Al1–H6": 1.81}, "bader_charge_e": 1.15, "bader_charges_e": {"Al1": 1.55, "C2": -0.52, "H3": 0.04, "H4": 0.04, "H5": 0.07, "H6": -0.03}, "work_function_eV": {"clean": 5.33, "with_it": 4.25}, "d_band_centre_of_the_bonded_atoms_when_clean_eV": -1.46, "moment_of_the_cell_μB": {"clean": 41.45, "with_it": 40.2}, "largest_move_of_a_slab_atom_Å": 0.08, "wavenumbers_cm-1": "1223i 76 101 111 159 202 274 386 459 759 831 1099 1284 1393 1455 2910 2996 3015", "structure_Å": "Al1 0.00 0.00 1.80; C2 1.35 -0.82 3.25; H3 0.61 -1.45 3.77; H4 1.54 0.13 3.79; H5 2.30 -1.37 3.24; H6 1.56 -0.92 1.78; Ni(s) -1.22 -0.77 0.01; Ni(s) 0.07 1.45 0.01; Ni(s) 1.36 -0.78 0.03"}}, "run_times": ["a search for a fragment's poses with the learned potential PET-MAD (69 atoms): 186 s on 16 vCPUs (AMD EPYC).", "a search for a step's saddles with the learned potential PET-MAD (70 atoms): 2,531 s on 16 vCPUs (Intel Xeon).", "rev-vdW-DF2 search for a saddle and its ends in our DFT code, with the learned potential PET-MAD choosing the steps (70 atoms): 1,873 s on 16 vCPUs (AMD EPYC).", "rev-vdW-DF2 relaxation of a slab in our DFT code (64 atoms): 78 s on 16 vCPUs (AMD EPYC).", "rev-vdW-DF2 single point on a slab in our DFT code, with a search for lower electronic states, 3 runs (64 to 70 atoms): 145 to 168 s each on 16 vCPUs (AMD EPYC, Intel Xeon).", "r²SCAN+rVV10 single point on a slab in our DFT code, with a search for lower electronic states, 2 runs (64 to 70 atoms): 550 to 674 s each on 16 vCPUs (Intel Xeon).", "optB88-vdW single point on a slab in our DFT code, with a search for lower electronic states, 2 runs (64 to 70 atoms): 158 to 309 s each on 16 vCPUs (AMD EPYC, Intel Xeon).", "RPBE single point on a slab in our DFT code, with a search for lower electronic states, 2 runs (64 to 70 atoms): 316 to 388 s each on 16 vCPUs (Intel Xeon).", "searches for saddles and their ends with a learned potential, and not DFT (70 atoms): 25 s on one shared H100.", "rev-vdW-DF2 force constants of an adsorbate by finite differences in our DFT code (70 atoms): 871 s on 16 vCPUs (AMD EPYC)."]}